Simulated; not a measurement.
{"formula": "RbFe2PdCl8", "space_group": "C2/m", "property": "Bader charges", "method": {"name": "r²SCAN+U+rVV10 (U = 2.5 eV on Fe), with Bader's analysis of the density", "program": "our DFT code", "known_error": "In our tests on over 100 crystals, our DFT code's and VASP's mean charges of an element differed by 0.01 e in the median, and by about 0.3 e at most, in perchlorates, where our DFT code's match a calculation with all the electrons."}, "notes": ["Sites are numbered by element in the order of the structure's list, and are given only where an element's atoms differ by 0.05 e or more.", "A Bader charge is not an oxidation state: in a salt it's usually smaller, and in an alloy it also counts how the atoms share the space.", "Our own script averages the atoms' charges, and gives any maximum of the density on a bond between two like atoms of a non-metal or metalloid to those atoms.", "The remaining notes are on the crystal's structure and ground state.", "r²SCAN+U+rVV10 can choose the wrong magnetic order, or give one to a crystal that really has none."], "caution": "The crystal's structure or ground state is in some doubt; see the notes after the results.", "structure": {"cell": {"a": 12.635, "b": 6.676, "c": 8.298, "beta": 111.76}, "sites": [["Rb", "2a", 0, 0, 0], ["Fe", "4i", 0.1933, 0, 0.6621], ["Pd", "2d", 0, 0.5, 0.5], ["Cl", "4i", 0.1883, 0, 0.3957], ["Cl", "4i", 0.368, 0, 0.8532], ["Cl", "8j", 0.0967, 0.2551, 0.7197]], "relaxed_in": "r²SCAN+U+rVV10 (U = 2.5 eV on Fe)", "starting_structure": "a calculated one from the Alexandria database"}, "values": {"mean_charges_e": {"Rb": 0.9, "Fe": 1.58, "Pd": 0.61, "Cl": -0.58}, "charges_of_unlike_sites_e": {"Cl1": -0.62, "Cl2": -0.6, "Cl3": -0.56}, "mean_basin_volumes_Å3": {"Rb": 28.5, "Fe": 11.1, "Pd": 21.1, "Cl": 30.6}}, "ground_state": {"method": "r²SCAN+U+rVV10", "program": "our DFT code", "energy_above_hull_meV_per_atom": 101, "magnetic_order": "antiferromagnetic"}, "notes_on_the_results": {"notes": ["The basins leave out 3% of the cell, where the density is under 0.001 electrons per bohr³.", "The remaining notes are on the crystal's structure and ground state.", "The crystal has moments on Pd, which has no U, and in our tests on such compounds the gap in r²SCAN+U+rVV10 was typically a third of HSE06's."]}, "run_times": {"this_property": ["Our DFT code, r²SCAN+U+rVV10 single point with Bader charges (24 atoms, 72 k-points, spin-polarised): 2.7 min on 16 vCPUs (Intel Xeon)."]}}